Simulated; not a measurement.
{"formula": "Ti2Pt2Zn", "space_group": "P4/mbm", "property": "optical response and colour of a metal", "method": {"name": "r²SCAN", "program": "dft", "known_error": "In our tests on 21 metals, its reflectance near 633 nm missed the measured one by 4 percentage points in the median, but by 19 to 28 in copper, TiN and AuAl₂, and in an earlier test by 38 in VN."}, "notes": ["The spectrum is that of independent particles, without local fields or spin–orbit coupling. The free electrons' damping isn't calculated, but taken as 0.1 eV. The transitions between bands are smeared by 0.1 eV, and their lifetimes, which would smooth peaks and dips, are left out.", "A reflectance is a flat surface's at normal incidence, and the colour is that of its mirror reflection in daylight. They and ε are means over polarisations. The film is free-standing and has that mean ε, and the sunlight is AM1.5G. The sphere is far smaller than the wavelength, and a value for a range is a mean over photon energy.", "The lowest plasmon is taken as the first energy at which ε₁ rises through zero with an ε₂ under 2, or under 5 if that zero is sharp. The strongest peak of energy loss can lie far higher. Over 8 eV ε₁ often grazes zero, so the plasmon can be many eV wide, and another zero could have counted. Its energy hasn't been tested against measurement."], "values": {"unscreened_plasma_energy_of_free_electrons_eV": 3.86, "least_unscreened_plasma_energy_over_polarisations_eV": 2.64, "polarisation_of_plasmon_and_onset": "along c", "lowest_plasmon_eV": 12.78, "interband_onset_eV": null, "reflectance_percent": {"450 nm": 54, "550 nm": 57, "633 nm": 60, "650 nm": 61}, "permittivity_at_633_nm": {"ε1": -3.7, "ε2": 25}, "interband_ε2": {"0.5 eV": 77, "0.75 eV": 59, "1 eV": 40, "1.25 eV": 27, "1.5 eV": 29, "2 eV": 24, "3 eV": 12, "5 eV": 14}, "plasmonic_quality_−ε1/ε2_at_633_nm": 0.15, "colour_CIELAB": {"L*": 80, "a*": 0, "b*": 4, "C*": 4}, "sunlight_absorbed_by_an_opaque_piece_percent": 40, "daylight_through_a_10_nm_film_percent": 20, "width_of_hyperbolic_range_eV": 0.0, "absorption_of_a_small_sphere_in_water_um2_per_um3": {"400 to 700 nm": 15, "700 to 1350 nm": 4.1}, "mean_interband_ε2_from_800_to_2500_nm": 44}, "structure": {"cell": {"a": 7.281, "c": 3.052}, "sites": [["Ti", "4g", 0.1672, 0.6672, 0], ["Pt", "4h", 0.3664, 0.8664, 0.5], ["Zn", "2b", 0, 0, 0.5]], "relaxed_in": "r²SCAN", "starting_structure": "a calculated one from the Alexandria database"}, "ground_state": {"method": "r²SCAN", "program": "dft", "energy_above_hull_meV_per_atom": 91, "magnetic_order": "none"}, "notes_on_the_results": {"notes": ["The free electrons' plasma energy is 3.86 eV (2.6 across c and 5.6 along c). The plasmon is given for light polarised along c, where the crystal conducts best. With the transitions between bands, the lowest plasmon lies at 12.78 eV, where that polarisation's ε₁ rises through zero and ε₂, with the free electrons' part, is 1.3.", "Up to 8 eV, the mean ε₂ of the transitions between bands has a local peak of 15 at 4.7 eV. For light polarised along c, the ε₂ of the transitions between bands is already over 1 at 0.3 eV, the lowest energy that is looked at, so no onset is given. A clear window, in which it stays under 1 just above the plasmon, is looked for only where the plasmon lies under 5 eV.", "Between 0.5 and 5 eV, a small sphere of it in water absorbs with its most prominent peak at 2.99 eV, where its cross-section for each volume is 27 μm² per μm³ and ε is −0.16 + 9.6i for the polarisation that absorbs most. By 5 eV that cross-section has risen further, to 40. The sphere's plasmon needs ε₁ near −3.5 and a small ε₂.", "From 3.00 eV to 4.65 eV, ε₁ is negative for one polarisation and positive for another, and that is the widest of several such stretches. But to count as hyperbolic it has to be larger in size than ε₂ in both, and no such range is 0.05 eV wide. Within that stretch it comes nearest at 3.76 eV, where ε is 6.5 + 14i across c and −6.6 + 14i along c."]}, "run_times": {"this_property": ["r²SCAN single point with independent-particle optics (10 atoms, 350 k-points, 175-point k-mesh for the optics, 165 bands, k·p interpolation between the k-points): 2.2 min on 4 vCPUs (Intel Xeon)."]}}